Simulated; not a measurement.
{"formula": "CaSc5In6", "space_group": "Immm", "property": "plasma frequency and Fermi velocity", "method": {"name": "r²SCAN", "program": "The DFT code and BoltzTraP2 26.3.1", "known_error": "In our tests on 28 metals, its plasma frequencies missed the measured ones by 13% in the median and were mostly too high, most of all in the magnets Fe and FeSn, at 1.7 and 2.6 times the measured."}, "notes": ["BoltzTraP2 interpolated the bands from 2236 irreducible k-points. The sums over the Fermi surface are at 300 K, without spin–orbit coupling. The plasma frequency is Drude's, unscreened. All electrons are taken to have one mean free path λ, which isn't calculated. Correlations that make electrons heavier are left out."], "values": {"plasma_frequency_eV": 3.04, "rms_fermi_velocity_1e5_m_per_s": 3.96, "resistivity_times_mean_free_path_1e-16_ohm_m2": 24.5, "lowest_plasma_frequency_eV": 2.99, "highest_plasma_frequency_eV": 3.06, "resistivity_times_mean_free_path_along_best_axis_1e-16_ohm_m2": 22.9, "resistivity_times_mean_free_path_along_worst_axis_1e-16_ohm_m2": 25.6}, "structure": {"cell": {"a": 5.075, "b": 7.191, "c": 15.211}, "sites": [["Ca", "2a", 0, 0, 0], ["Sc", "2d", 0.5, 0, 0.5], ["Sc", "4i", 0, 0, 0.3319], ["Sc", "4j", 0.5, 0, 0.1618], ["In", "4h", 0, 0.2356, 0.5], ["In", "8l", 0, 0.2574, 0.1709]], "relaxed_in": "r²SCAN", "starting_structure": "a calculated one from the Alexandria database"}, "ground_state": {"method": "r²SCAN", "program": "dft", "energy_above_hull_meV_per_atom": 62, "magnetic_order": "none"}, "notes_on_the_results": {"notes": ["The plasma frequency is 3.06 eV along b, 3.05 along a and 2.99 along c, with a root mean square of 3.04. On their own k-mesh, these sums have 0.52 states per eV and atom at the Fermi level.", "The resistivity times λ is 22.9 × 10⁻¹⁶ Ω m² along a, 25.1 along b and 25.6 along c, with a harmonic mean of 24.5."]}, "run_times": {"this_property": ["r²SCAN single point with band energies, 10 runs (12 atoms, 160 k-points): from 11 s (bands at 50 k-points) to 42 s (bands at 1,118 k-points) on 16 vCPUs (AMD EPYC), summing to 5.0 min.", "BoltzTraP2, band interpolation and Boltzmann transport, 5 runs (12 atoms, 7 bands): from 4 s (50 irreducible k-points) to 31 s (2,236 irreducible k-points) on 4 vCPUs (AMD EPYC), summing to 53 s.", "Together these used 83 vCPU-minutes."]}}